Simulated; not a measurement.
{"material": "amorphous SiO₂/largely crystalline HfO₂ with an oxide layer of 50% Ho and 50% Tl", "family": "dipole layers between amorphous silica and largely crystalline hafnia", "design": {"dopant": "Ho", "codopant": "Tl", "share": 50}, "added_cations_1e14_per_cm2": {"Ho": 3.63, "Tl": 3.63}, "method": "Learned potentials made this structure. NEP89 quenched the two films, and PET-MAD relaxed them, and then, with every mass set to 25 u, melted the middle of the stack at 5000 K, held it at 3200 K for 4.5 ps, cooled it to 1400 K in 9 ps and then to 100 K, and relaxed it. r²SCAN in our DFT code at 500 eV (PAW, Γ point, dipole correction) then relaxed it for up to 12 steps, towards 0.12 eV/Å. Atoms tagged 0 stayed where the potentials put them, and those tagged 2 moved as one body. The undoped stacks' and crystalline oxides' values were calculated beforehand in our DFT code, with the same PAW files. A threshold shift is the vacuum step of a blank, which is the same stack with a layer of HfO₂, less this stack's. The learned potential is poor for open 4f shells, so it melted Y in place of Ho, and only the DFT relaxation tells the two apart. There Ho is trivalent, with its 4f electrons held in the core, so their levels are left out of the gap.", "check_against_measurements": "This method missed its check: for six elements, differences between mean shifts were 0.32 V off, where 0.25 was allowed and predicting no change gives 0.44. That supports a large change's direction, and not its size. The other quantities are unchecked. No measured shift was compared for Ho. No measured shift was compared for Tl.", "limits": "There is no silicon channel, gate metal or fixed charge, and the layer was put at the interface by hand. The potentials have no explicit long-range electrostatics. PET-MAD's energies favour large dipoles more than r²SCAN's do, so it probably exaggerates differences between layers. The slab's free faces can set its gap. The melt's height is fixed by an assumed volume for each oxide, which the added thickness mostly repeats.", "note": "This is one small glass. Its step scatters from glass to glass by 0.6 to 1.2 V, depending on the layer, so only the mean of many is a prediction. A state's shares are as our DFT code divides it among the atoms, and another division would give other shares.", "caution": "Some of these results are doubtful; see the notes after them.", "zero_of_the_shifts": "The blank only adds HfO₂ to HfO₂, which should shift nothing, yet its vacuum step lies 0.26 ± 0.05 V from that of the stack with no layer, for an unknown cause. So the zero of these shifts is unsure by about that much, and those from the blank were mostly more negative than the measured ones.", "threshold_shift_of_all_cells_V": {"mean": -0.807, "standard_error": 0.076, "cells": 126, "mean_from_the_stack_with_no_layer": -0.536}, "r2SCAN": {"vacuum_step_hafnia_less_silica_eV": 0.675, "slab_gap_eV": 3.637, "highest_filled_state_shares": {"Si": 0.0, "O": 0.73, "Hf": 0.05, "Ho": 0.0, "Tl": 0.21}, "lowest_empty_state_shares": {"Si": 0.26, "O": 0.69, "Hf": 0.01, "Ho": 0.02, "Tl": 0.02}, "threshold_shift_V": -2.696, "largest_force_left_eV_per_angstrom": 0.045, "dopants": {"Ho": {"effective_coordination_number": 5.32, "oxygen_bond_angstrom": 2.252, "share_of_its_oxygens_on_Si": 0.55, "share_of_its_oxygens_on_Hf": 0.7}, "Tl": {"effective_coordination_number": 4.76, "oxygen_bond_angstrom": 2.672, "share_of_its_oxygens_on_Si": 0.52, "share_of_its_oxygens_on_Hf": 0.62}}, "Si_O_Si_bridges": 40, "oxygens_on_one_Si": 16, "O_O_bonds": 0}, "structure_from_the_learned_potentials": {"cell_angstrom": [10.5, 10.5, 29.0], "elements": "Si O O Si O O Si O O O O O O O O O O O Si Si O Si O O O O Si Si O O Si O O Si Si O Si O Si Si O O O O Si Si O O O O O O O Si Si O O O Si Si Si O O Si O O O Si O O O Si O Hf Hf O Hf O O O Hf O O Hf O O O O O O Hf Hf Hf O O O O Hf O Hf Hf O O Hf Hf O O Hf O Hf Hf O Hf O Hf O Hf O O O O O Hf O O Hf O O O Hf O O O O O O O O O O O Hf O Hf Ho Tl O Ho O Tl O O O O O Tl Tl O Ho Ho", "tags": "1101100101110010011011110110010001000101000001111001001000110110100010101112221221122122211212112222111212211222211211112211221211212112212211121111111111111111", "positions_angstrom": [[4.19, 9.907, 11.331], [3.77, 6.658, 9.736], [6.627, 9.704, 5.349], [3.153, 3.031, 14.545], [5.263, 5.942, 11.673], [6.718, 4.893, 7.543], [4.509, 2.993, 8.256], [5.85, 2.975, 9.132], [7.6, 8.615, 7.64], [1.562, 3.182, 14.718], [8.571, 3.83, 12.584], [7.062, 10.094, 9.976], [5.556, 5.339, 5.205], [1.045, 4.351, 5.866], [4.105, 9.688, 9.733], [8.348, 3.036, 8.206], [1.243, 9.675, 5.48], [7.69, 4.387, 10.213], [0.856, 7.193, 11.789], [0.204, 8.68, 6.256], [4.718, 8.385, 11.713], [6.949, 0.406, 11.404], [2.728, 10.297, 11.823], [1.015, 7.825, 10.249], [4.457, 6.346, 7.325], [7.56, 1.869, 11.15], [5.082, 7.161, 10.637], [7.862, 9.688, 6.425], [9.864, 2.401, 6.169], [1.437, 4.53, 10.317], [4.021, 10.445, 8.365], [7.293, 3.114, 5.758], [2.915, 6.08, 5.232], [0.886, 3.106, 9.868], [3.371, 5.82, 8.388], [4.822, 3.277, 6.676], [7.117, 3.914, 8.786], [4.497, 0.015, 17.161], [1.555, 5.878, 6.122], [8.463, 3.204, 11.139], [3.652, 4.265, 8.805], [3.831, 10.454, 5.245], [1.917, 5.953, 7.703], [3.85, 1.557, 8.455], [6.113, 4.17, 6.204], [1.335, 0.616, 11.433], [6.408, 7.564, 9.774], [0.628, 0.953, 12.804], [5.324, 0.49, 11.692], [1.891, 1.73, 6.098], [5.171, 9.845, 7.384], [1.809, 1.949, 10.563], [8.015, 0.734, 6.914], [0.844, 2.901, 6.602], [9.567, 8.989, 16.336], [9.223, 9.119, 5.748], [2.683, 10.059, 7.53], [0.941, 3.118, 8.216], [0.093, 8.945, 9.505], [7.498, 8.7, 9.278], [2.395, 0.167, 6.043], [0.626, 8.219, 13.026], [3.69, 3.562, 13.147], [8.362, 2.306, 6.735], [0.445, 10.322, 10.272], [4.749, 7.971, 5.326], [0.517, 7.113, 5.864], [4.431, 6.442, 5.711], [9.037, 8.47, 9.766], [0.293, 8.938, 7.863], [9.871, 2.891, 10.407], [5.069, 9.499, 5.784], [9.504, 10.249, 15.269], [6.262, 2.452, 19.703], [5.065, 1.745, 16.253], [3.733, 9.136, 21.975], [4.85, 7.387, 22.264], [6.215, 0.384, 23.736], [10.178, 0.252, 20.146], [3.731, 5.641, 21.976], [4.848, 0.386, 22.261], [10.16, 3.929, 20.135], [5.813, 6.001, 15.635], [7.514, 9.13, 23.365], [3.733, 2.138, 21.974], [10.03, 7.36, 20.055], [8.983, 5.633, 21.976], [6.259, 2.13, 21.778], [8.658, 0.38, 23.787], [4.541, 5.348, 18.22], [0.285, 4.398, 15.98], [2.265, 9.134, 23.369], [1.423, 7.315, 14.657], [3.409, 3.888, 23.788], [0.472, 5.596, 14.16], [1.963, 9.361, 15.351], [8.658, 3.879, 23.786], [4.847, 3.889, 22.262], [8.662, 7.382, 23.793], [7.51, 2.129, 23.362], [3.894, 9.119, 15.743], [7.934, 8.67, 16.312], [4.067, 3.667, 15.789], [2.262, 2.136, 23.364], [3.967, 5.794, 16.462], [0.966, 3.887, 23.738], [8.984, 9.13, 21.975], [0.529, 9.128, 19.59], [1.929, 5.702, 16.266], [10.102, 7.382, 22.267], [10.098, 3.881, 22.262], [1.013, 9.125, 21.785], [7.513, 5.631, 23.365], [4.125, 7.946, 17.313], [4.336, 9.253, 19.02], [3.414, 7.389, 23.795], [7.437, 9.984, 14.652], [9.757, 5.285, 17.612], [7.612, 10.181, 12.678], [5.159, 0.436, 19.961], [6.261, 9.128, 21.781], [6.221, 7.382, 23.738], [9.135, 5.549, 13.361], [7.77, 6.891, 13.913], [6.216, 3.885, 23.736], [2.262, 5.637, 23.368], [7.43, 6.491, 18.616], [1.009, 2.13, 21.78], [10.024, 6.258, 11.652], [9.172, 5.463, 19.461], [6.26, 5.632, 21.78], [5.604, 9.068, 14.596], [1.01, 5.63, 21.782], [4.941, 3.795, 20.191], [5.888, 2.501, 17.803], [3.408, 0.388, 23.786], [8.982, 2.129, 21.972], [0.136, 2.463, 16.636], [0.971, 7.381, 23.743], [0.967, 0.386, 23.737], [7.445, 4.144, 19.646], [5.859, 5.67, 19.591], [5.011, 7.548, 20.041], [10.098, 0.381, 22.263], [3.221, 4.782, 11.512], [9.117, 1.889, 18.284], [8.905, 4.698, 15.241], [0.937, 0.959, 14.93], [2.241, 6.485, 12.258], [9.879, 5.807, 9.124], [10.187, 9.381, 17.761], [6.637, 1.13, 15.273], [10.218, 7.617, 15.787], [3.545, 7.248, 14.789], [3.415, 1.409, 14.914], [1.922, 2.912, 19.577], [7.607, 9.132, 19.582], [2.452, 9.409, 19.232], [7.905, 6.328, 16.335], [5.612, 6.992, 13.715]]}, "structure_after_r2SCAN": {"cell_angstrom": [10.5, 10.5, 29.0], "elements": "Si O O Si O O Si O O O O O O O O O O O Si Si O Si O O O O Si Si O O Si O O Si Si O Si O Si Si O O O O Si Si O O O O O O O Si Si O O O Si Si Si O O Si O O O Si O O O Si O Hf Hf O Hf O O O Hf O O Hf O O O O O O Hf Hf Hf O O O O Hf O Hf Hf O O Hf Hf O O Hf O Hf Hf O Hf O Hf O Hf O O O O O Hf O O Hf O O O Hf O O O O O O O O O O O Hf O Hf Ho Tl O Ho O Tl O O O O O Tl Tl O Ho Ho", "tags": "1101100101110010011011110110010001000101000001111001001000110110100010101112221221122122211212112222111212211222211211112211221211212112212211121111111111111111", "positions_angstrom": [[4.154, 9.936, 11.316], [3.778, 6.67, 9.718], [6.627, 9.704, 5.349], [2.988, 3.132, 14.506], [5.239, 5.977, 11.687], [6.718, 4.893, 7.543], [4.509, 2.993, 8.256], [5.851, 2.976, 9.122], [7.6, 8.615, 7.64], [1.402, 3.327, 14.633], [8.544, 3.858, 12.58], [7.036, 10.129, 9.924], [5.556, 5.339, 5.205], [1.045, 4.351, 5.866], [4.059, 9.68, 9.724], [8.348, 3.036, 8.206], [1.243, 9.675, 5.48], [7.683, 4.414, 10.202], [0.856, 7.144, 11.762], [0.204, 8.68, 6.256], [4.691, 8.42, 11.7], [6.907, 0.45, 11.348], [2.702, 10.319, 11.833], [0.998, 7.791, 10.212], [4.457, 6.346, 7.325], [7.53, 1.908, 11.101], [5.067, 7.182, 10.642], [7.862, 9.688, 6.425], [9.864, 2.401, 6.169], [1.443, 4.535, 10.285], [4.021, 10.445, 8.365], [7.293, 3.114, 5.758], [2.915, 6.08, 5.232], [0.876, 3.11, 9.869], [3.371, 5.82, 8.388], [4.822, 3.277, 6.676], [7.117, 3.914, 8.786], [4.385, 0.176, 17.09], [1.555, 5.878, 6.122], [8.451, 3.232, 11.14], [3.652, 4.265, 8.805], [3.831, 10.454, 5.245], [1.917, 5.953, 7.703], [3.85, 1.557, 8.455], [6.113, 4.17, 6.204], [1.304, 0.626, 11.441], [6.398, 7.586, 9.781], [0.574, 0.998, 12.787], [5.28, 0.547, 11.613], [1.891, 1.73, 6.098], [5.171, 9.845, 7.384], [1.786, 1.94, 10.547], [8.015, 0.734, 6.914], [0.844, 2.901, 6.602], [9.381, 9.176, 16.281], [9.223, 9.119, 5.748], [2.683, 10.059, 7.53], [0.941, 3.118, 8.216], [0.087, 8.936, 9.51], [7.487, 8.716, 9.278], [2.395, 0.167, 6.043], [0.66, 8.228, 12.946], [3.595, 3.552, 13.096], [8.362, 2.306, 6.735], [0.441, 10.31, 10.273], [4.749, 7.971, 5.326], [0.517, 7.113, 5.864], [4.431, 6.442, 5.711], [9.023, 8.49, 9.766], [0.293, 8.938, 7.863], [9.858, 2.916, 10.405], [5.069, 9.499, 5.784], [9.344, 10.415, 15.194], [6.111, 2.649, 19.622], [4.932, 1.914, 16.197], [3.592, 9.337, 21.876], [4.709, 7.589, 22.165], [6.074, 0.586, 23.637], [10.058, 0.468, 20.044], [3.59, 5.842, 21.876], [4.707, 0.588, 22.162], [10.022, 4.108, 20.019], [5.684, 6.147, 15.605], [7.372, 9.331, 23.266], [3.592, 2.34, 21.874], [9.871, 7.557, 19.959], [8.842, 5.835, 21.877], [6.118, 2.332, 21.679], [8.517, 0.582, 23.687], [4.356, 5.552, 18.167], [0.12, 4.543, 15.937], [2.124, 9.336, 23.269], [1.267, 7.467, 14.722], [3.268, 4.09, 23.689], [0.298, 5.765, 14.142], [1.788, 9.508, 15.336], [8.516, 4.08, 23.686], [4.706, 4.09, 22.162], [8.521, 7.584, 23.693], [7.369, 2.331, 23.263], [3.742, 9.305, 15.673], [7.752, 8.843, 16.248], [3.892, 3.819, 15.724], [2.121, 2.338, 23.264], [3.827, 5.972, 16.41], [0.825, 4.088, 23.638], [8.843, 9.331, 21.876], [0.384, 9.323, 19.514], [1.775, 5.878, 16.206], [9.961, 7.583, 22.168], [9.957, 4.083, 22.163], [0.872, 9.326, 21.685], [7.372, 5.832, 23.266], [3.969, 8.122, 17.228], [4.178, 9.441, 18.939], [3.273, 7.59, 23.695], [7.27, 10.14, 14.599], [9.611, 5.47, 17.525], [7.543, 10.221, 12.624], [5.007, 0.626, 19.864], [6.12, 9.33, 21.681], [6.08, 7.584, 23.639], [8.987, 5.645, 13.323], [7.625, 7.004, 13.842], [6.075, 4.086, 23.637], [2.121, 5.838, 23.268], [7.285, 6.662, 18.507], [0.868, 2.332, 21.681], [9.985, 6.26, 11.611], [9.028, 5.651, 19.384], [6.119, 5.833, 21.68], [5.461, 9.198, 14.512], [0.869, 5.832, 21.683], [4.797, 3.993, 20.089], [5.775, 2.686, 17.704], [3.267, 0.589, 23.687], [8.841, 2.331, 21.873], [-0.014, 2.605, 16.565], [0.83, 7.583, 23.644], [0.826, 0.588, 23.638], [7.302, 4.334, 19.569], [5.715, 5.864, 19.508], [4.874, 7.744, 19.94], [9.957, 0.582, 22.163], [3.247, 4.76, 11.457], [8.983, 2.063, 18.249], [8.739, 4.829, 15.189], [0.788, 1.104, 14.927], [2.236, 6.41, 12.16], [9.877, 5.815, 9.143], [10.026, 9.588, 17.683], [6.473, 1.297, 15.161], [10.012, 7.787, 15.75], [3.402, 7.422, 14.733], [3.213, 1.52, 14.929], [1.746, 2.988, 19.495], [7.457, 9.344, 19.516], [2.294, 9.606, 19.117], [7.78, 6.5, 16.278], [5.472, 7.118, 13.704]]}, "notes_on_the_results": {"known_limit": "Where our DFT code holds a lanthanide's 4f shell in the core, it uses pslibrary's PAW files with an added f projector. That projector was set by agreement with VASP, so a repeat in VASP isn't wholly independent. "}, "run_times": ["melt and quench of 2 cells with the learned potential PET-MAD, 64 runs (160 atoms): 2,707 to 10,926 s each on 4 vCPUs (AMD EPYC, Intel Xeon).", "r²SCAN relaxation in our DFT code, 126 runs (160 atoms): 123 to 1,698 s each on 16 vCPUs (AMD EPYC, Intel Xeon).", "HSE06 single point in our DFT code, 4 runs (160 atoms): 469 to 783 s each on 16 vCPUs (AMD EPYC, Intel Xeon)."]}